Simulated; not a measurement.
{"formula": "TiNBr", "space_group": "Pmmn", "property": "point defect", "of": {"defect": "Nb on Ti's site"}, "method": {"name": "r²SCAN+rVV10 supercell at one k-point, searched from several starting structures in PBEsol, relaxed in VASP, given its energies by single points in our DFT code, corrected for its size, and set against HSE06's band edges", "program": "VASP 6.6.1 for the supercells' structures, with our DFT code for their energies, our DFT code for the band edges and the permittivity, and pydefect 0.10.1 for the correction", "known_error": "Twenty donors' levels were 0.15 eV from measured ones on average, but the seven deeper than 0.1 eV were 0.4 off and the worst 1.4; formation energies were 0.5 eV off for Schottky and Frenkel pairs, nearly all in halides, and a like calculation of neutral oxygen vacancies was 0.8 eV off. All those tests but the oxygen vacancies' had VASP's energies for the supercells, and not our DFT code's. The cells weren't relaxed again in our DFT code, which would usually change the energies only slightly."}, "notes": ["Charges from +1 to −1 were calculated, in a supercell of 48 atoms whose images lie 10.3 Å apart. There, at one mean-value k-point, away from Γ, VASP relaxed nine defect structures with PBEsol, and then, with r²SCAN+rVV10, the best at each charge that the defect held. A relaxation stops, often at its first step in the second functional, once it is predicted to gain under 4 meV more in the first or 8 meV in the second, and that gain is counted. One that runs out of steps may have up to 50 meV left. The size correction (after Kumagai and Oba) uses a static permittivity of 5 to 78 by axis.", "Only the nearest neighbours are listed, so longer bonds may be left out."], "caution": "Some of these results are doubtful; see the notes after them.", "values": {"host_band_gap_eV": 1.6, "stable_charges": [1, 0], "further_charges_may_be_stable": true, "transition_levels": [{"charges": "+1/0", "above_valence_band_eV": 1.59, "below_conduction_band_eV": 0.01, "kind": "shallow donor"}], "formation_energy_with_fermi_level_at_valence_band_top_eV": {"+1": -1.43, "0": 0.16}, "formation_energy_with_fermi_level_in_mid_gap_eV": -0.63, "growth_for_these_energies": {"chemical_potentials_from_elements_at_0_K_eV": {"Nb": -2.0, "Ti": -3.19}, "in_equilibrium_with": ["solid TiBr₄ (structure by analogy)", "solid TiN from the Materials Project", "solid TiNb₉N₁₂ from our own calculations"]}}, "structure": {"origin_choice": 2, "cell": {"a": 3.354, "b": 3.913, "c": 8.333}, "sites": [["Ti", "2a", 0.25, 0.25, 0.0903], ["N", "2b", 0.25, 0.75, 0.041], ["Br", "2b", 0.25, 0.75, 0.6718]], "relaxed_in": "r²SCAN+rVV10", "starting_structure": "a measured one from the Crystallography Open Database"}, "ground_state": {"method": "r²SCAN+rVV10", "program": "our DFT code", "energy_above_hull_meV_per_atom": 0, "magnetic_order": "none"}, "notes_on_the_results": {"notes": ["Aligned by the mean electrostatic potential, HSE06's valence-band top lies 0.35 eV below r²SCAN+rVV10's, and its conduction-band bottom 0.36 eV above r²SCAN+rVV10's, whose gap is 0.89 eV with the supercell's settings. Unless it is said below, a deep level stays put while those edges move, so its depth changes by that edge's shift.", "The formation energies and levels are from single points in our DFT code with r²SCAN+rVV10, at the same k-point, on the structures that VASP relaxed: the perfect cell's and the defect's at a charge of +1. The elements' energies are our DFT code's too, as the chemical potentials are. The structures, the spins, the orbitals that decide which states count and the band masses are VASP's. So are r²SCAN's own gap and band edges above.", "The level (+1/0) is shallow: no deeper state of its electron was found by a search that began in PBEsol, and a hydrogen-like model with a calculated band mass of 0.4 free-electron masses binds it by roughly 0.01 eV.", "At a charge of +1, it has 4 N at 2.04 Å and 2 Br at 2.62 Å, where Ti had 4 N at 2.00 Å and 2 Br at 2.60 Å.", "By these energies the crystal can't form from Br₂ and N₂ at 1000 K and 1 bar (−1.08 eV for Br and −1.03 eV for N), so the growth that needs the least of those gases is taken, whether or not it is the best.", "Where Nb has a partly filled d or f shell, its levels are less sure, since r²SCAN misplaces such a shell. At a charge of −1 the extra electrons spread widely from each of the search's usual starting structures that settled in PBEsol, whose conduction band lies too low. So three distorted starting structures were relaxed again at a k-point where that band lies 0.66 eV higher. None gave a settled structure with those electrons localised in the gap. A DX centre isn't ruled out.", "With the Fermi level less than 1.43 eV above the valence-band top its energy is below zero, so it would form until it had pushed the Fermi level back.", "The remaining notes are on the crystal's structure and ground state.", "At its size, the gap in r²SCAN+rVV10 is typically 20 to 40% too narrow, by our tests, and can be under half the real one."]}, "run_times": {"this_property": ["Our DFT code, r²SCAN single point, 2 runs (6 atoms): 5 s (336 k-points) and 7 s (80 k-points) on 4 vCPUs.", "Our DFT code, r²SCAN single point with band energies, 2 runs (6 atoms, 210 k-points): 4 s (bands at 12 k-points) and 13 s (bands at 219 k-points) on 4 vCPUs.", "Our DFT code, HSE06 single point (6 atoms, 128 k-points): 12 s on 16 vCPUs (Intel Xeon).", "Our DFT code, r²SCAN single point with band energies (6 atoms, 216 k-points, bands at 4 k-points): 7 s on 4 vCPUs (Intel Xeon).", "Our DFT code, r²SCAN DFPT Γ-point phonons, permittivity and Born charges with their ground state (6 atoms, 210 k-points, 1,666-point k-mesh for the density and further k-points of its own for the field's response): 2.3 min on 16 vCPUs (Intel Xeon).", "pydefect, finite-size charge corrections, 8 runs: 2 to 3 s each on 4 vCPUs, summing to 23 s.", "Our DFT code, r²SCAN+rVV10 single point, 2 runs (48 atoms, 1 k-point): 18 s (charged cell) and 19 s on 4 vCPUs (Intel Xeon).", "Our DFT code, r²SCAN+rVV10 single point with band energies (6 atoms, 216 k-points, bands at 4 k-points): 7 s on 4 vCPUs (Intel Xeon).", "Its runs, timed or not, include those on the perfect crystal, and any on an element, but not those behind its hull of competing phases."]}}